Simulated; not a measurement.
{"formula": "Ba2RuOF6", "space_group": "Cc", "property": "band gap", "method": {"name": "HSE06, without phonons or spin–orbit coupling, but for the values that name the coupling", "program": "dft"}, "notes": ["HSE06's band edges were sought on its k-mesh, at points where the ground state's bands lie at or near their edges, and where its own levels pointed to a narrower gap. So a place that symmetry doesn't fix is usually taken from those bands, and is only rough.", "The change that spin–orbit coupling makes to the gap is from HSE06 made self-consistent with it.", "Coordinates of k are in the reciprocal axes of the conventional cell."], "values": {"band_gap_eV": 0.36, "gap_type": "direct", "valence_top_at": "near k = (0.36, 0, −0.5)", "conduction_bottom_at": "near k = (0.36, 0, −0.5)", "least_direct_gap_eV": 0.36, "band_gap_with_spin_orbit_eV": 0.68, "valence_top_with_spin_orbit_at": "near k = (1.02, 0.01, −0.46)", "conduction_bottom_with_spin_orbit_at": "near k = (1.02, 0.01, −0.46)", "least_direct_gap_with_spin_orbit_eV": 0.68}, "structure": {"cell": {"a": 11.495, "b": 9.312, "c": 7.135, "beta": 125.66}, "sites": [["Ba", "4a", 0, 0.1204, 0], ["Ba", "4a", 0.2012, 0.3312, 0.6565], ["Ru", "4a", 0.3725, 0.0027, 0.5367], ["O", "4a", 0.3669, 0.0388, 0.7821], ["F", "4a", -0.0027, 0.1537, 0.3674], ["F", "4a", 0.0634, 0.4072, 0.1817], ["F", "4a", 0.1783, 0.09, 0.8711], ["F", "4a", 0.2769, 0.1924, 0.3923], ["F", "4a", 0.3175, 0.4612, 0.0513], ["F", "4a", 0.4708, 0.1799, 0.1883]], "relaxed_in": "r²SCAN", "starting_structure": "a guess, made by putting other elements into another crystal's structure, and relaxing or resizing it with learned potentials"}, "ground_state": {"method": "r²SCAN", "program": "dft", "energy_above_hull_meV_per_atom": 6, "band_gap_eV": 0.18, "magnetic_order": "none"}, "notes_on_the_results": {"on_the_method": {"known_error": "In our tests on 13 compounds of Ru, Rh or Os without moments, to which it gave under 2.3 eV, HSE06's gap was always wider than the measured one, by 0.35 eV on average."}}, "run_times": {"this_property": ["HSE06 single point with band energies, 33 runs (20 atoms): from 59 s (16 k-points, bands at 5 k-points) to 3.0 min (45 k-points, bands at 14 k-points) on 16 vCPUs (AMD EPYC), summing to 57 min.", "HSE06 single point, 2 runs (20 atoms): 2.7 min (16 k-points) and 3.5 min (45 k-points) on 16 vCPUs (AMD EPYC).", "r²SCAN+SOC single point with band energies (20 atoms, 45 k-points, with a search for the band edges over many further k-points): 46 s on 16 vCPUs (AMD EPYC).", "HSE06+SOC single point with band energies, 17 runs (20 atoms, 16 k-points): from 4.0 min (bands at 3 k-points) to 11 min (bands at 17 k-points) on 32 vCPUs (AMD EPYC), summing to 2.3 h.", "Together these used 92 vCPU-hours."]}}